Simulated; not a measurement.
{"material": "amorphous Ga₄₀In₃₁Hf₂₉ oxide", "nominal_atomic_percent": {"Ga": 15.12, "Hf": 10.96, "In": 11.72, "O": 62.19}, "how_its_cells_were_made": "The learned potential PET-MAD-S 1.6 cooled 6 melts of about 100 atoms (starting temperature 3700 to 4500 K) at 82 to 98 K/ps, with its pressure corrected to DFT's, to 45% of their starting temperature, and then to 300 K in a few ps. VASP, in r²SCAN+rVV10 without spin, then relaxed each glass's atoms and volume at 0 K. Springs kept the hot anions from pairing. So fast a quench leaves more disorder than a real glass has, and the composition may really crystallise or unmix.", "cells": 6, "density": {"method": "The volume that VASP's r²SCAN+rVV10 gave after the learned potential's quench.", "known_error": "It was 4% from the measured density (root mean square) in 45 oxide glasses and dense films.", "g_per_cm3": 7.04}, "thermal_conductivity": {"method": "Calculated by the harmonic theory of Allen and Feldman, in r²SCAN+rVV10 without spin, by our plane-wave PAW DFT code. That relaxed each cell's atoms again at its volume, to 0.003 eV/Å, and found its force constants by perturbation theory, at 500 eV and Γ. They were interpolated to 4×4×4 wavevectors, with the long-ranged forces of the Born charges. A mode's diffusivity sums its couplings to the others by the heat flux, and we gave that sum's delta function a Gaussian's standard deviation of 1 to 1.1 meV, which is four spacings of the lower half of the modes. The modes have Bose–Einstein statistics, and the structure is frozen at every temperature. Anharmonicity, the long free paths of sound waves, any electrons' heat and a film's interfaces are left out.", "known_error": "It usually reads low, and it failed its check on films. For about 55 bulk oxide glasses at room temperature, it gave a median 0.8 of the measured value, and 0.65 to 1.1 for eight in ten. About a quarter of those were measured as diffusivities, which we multiplied by our own heat capacities. For 19 oxide and nitride films the median was 0.8 too, but that range was 0.5 to 1.6, and it predicted the changes between one laboratory's films no better than assuming none. In–Zn and In–Ga–Zn oxides read 0.45 to 0.75, and no oxide of Hf or Zr could be checked. Other temperatures are nearly unchecked, and the cold values can be much lower still, as Si₃N₄'s was at 100 K.", "numerical_tests": "In tests on three to fourteen oxide cells each, other k-points, a higher cutoff or HSE06 moved the value at 300 K by under 2%. Twice the atoms moved Al₂O₃'s by 2%, and SiO₂'s by −1 ± 8%. VASP's force constants, with our own sum, agreed within 3% in two cells.", "at_300_k_w_per_m_k": 0.787, "its_standard_error_over_the_cells": 0.01, "by_cell_at_300_k_w_per_m_k": {"1": 0.813, "2": 0.782, "3": 0.736, "4": 0.776, "5": 0.772, "6": 0.841}, "thermal_diffusivity_at_300_k_mm2_per_s": 0.314, "by_temperature_w_per_m_k": {"100 K": 0.425, "150 K": 0.565, "200 K": 0.665, "250 K": 0.736, "300 K": 0.787, "400 K": 0.849, "500 K": 0.884, "600 K": 0.904}}, "minimum_thermal_conductivity": {"method": "Cahill and Pohl's formula, for comparison, with the speeds of sound from Voigt's averages of VASP's r²SCAN+rVV10 elastic constants. For those a learned potential proposed how the ions follow a strain.", "known_error": "For about 75 oxides and nitrides, the value at 300 K was a median 1.0 times the measured one, and 0.7 to 1.6 for eight in ten. Such cells' Young's moduli average about a fifth under the measured ones, so the speeds are probably a tenth low.", "longitudinal_and_transverse_speeds_km_per_s": [4.84, 2.51], "at_300_k_w_per_m_k": 0.91, "at_high_temperature_w_per_m_k": 1.0}, "thermodynamics": {"method": "Our harmonic sums over the same r²SCAN+rVV10 modes of our DFT code, at constant volume.", "known_error": "They weren't checked against measurements. They leave out anharmonicity, expansion, the glass transition and the configurational entropy.", "heat_capacity_j_per_g_k": {"100 K": 0.156, "150 K": 0.228, "200 K": 0.283, "250 K": 0.325, "300 K": 0.356, "400 K": 0.395, "500 K": 0.417, "600 K": 0.43}, "vibrational_entropy_at_300_k_j_per_k_and_mole_of_atoms": 20.9, "zero_point_energy_mev_per_atom": 66.2}, "vibrations": {"method": "Our sums over the same harmonic r²SCAN+rVV10 modes and Allen–Feldman diffusivities of our DFT code, with the cells pooled. A participation ratio is 1 where all atoms share a mode's energy equally.", "known_error": "They weren't checked against measurements. In four cells of various glasses, VASP's wavenumbers agreed within about 5 cm⁻¹ (root mean square). So small a cell describes the lowest band poorly, and overstates a localised mode's participation ratio.", "columns": ["per cent of the modes", "their mean diffusivity in mm²/s", "per cent of the conductivity at 300 K", "their mean participation ratio at Γ", "per cent of the infrared intensity at Γ, by the Born charges of every cell"], "by_wavenumber_per_cm": {"0 to 50": [1.9, 0.776, 6.3, 0.2, 0.2], "50 to 100": [8.6, 0.471, 16.7, 0.26, 1.1], "100 to 150": [10.8, 0.394, 17.2, 0.31, 2.0], "150 to 200": [9.6, 0.347, 13.0, 0.37, 4.0], "200 to 250": [8.8, 0.282, 9.4, 0.39, 6.8], "250 to 300": [7.5, 0.254, 6.9, 0.37, 7.3], "300 to 350": [6.8, 0.234, 5.4, 0.33, 9.9], "350 to 400": [6.0, 0.243, 4.7, 0.3, 11.3], "400 to 450": [5.5, 0.246, 4.0, 0.26, 12.1], "450 to 500": [6.0, 0.244, 4.0, 0.25, 12.9], "500 to 550": [5.9, 0.237, 3.5, 0.25, 9.2], "550 to 600": [5.5, 0.233, 2.9, 0.24, 8.2], "600 to 650": [4.7, 0.242, 2.4, 0.22, 5.7], "650 to 700": [4.7, 0.225, 2.0, 0.2, 4.2], "700 to 750": [3.4, 0.178, 1.0, 0.16, 2.4], "750 to 800": [3.1, 0.096, 0.4, 0.1, 1.8], "800 to 850": [0.9, 0.024, 0.0, 0.05, 0.6], "850 to 900": [0.2, 0.027, 0.0, 0.02, 0.1]}}, "dielectric_response": {"method": "Perturbation theory in r²SCAN+rVV10 by our DFT code, on a shifted 2×2×2 mesh, with the ions' part from the harmonic modes at Γ. One soft mode can dominate that part in a cell, so these are medians over every cell.", "known_error": "These weren't themselves checked against measurements. In 356 oxide cells both constants were a median 2% above those of a method in VASP, whose static constant erred by about 25% against measured oxides. That one was 1.6 to 1.8 times too high for five of nine films with much La or Zr, and only 0.4 to 0.6 of the four highest measured constants, those of Nb₂O₅, SrTa₂O₆, LaLuO₃ and a bismuth borate.", "electronic_dielectric_constant": 4.01, "static_dielectric_constant": 16.3, "mean_born_charges_e": {"Ga": 3.01, "Hf": 4.83, "In": 3.32, "O": -2.21}}, "run_times": ["r²SCAN+rVV10 relaxation, perturbation theory with a field and Allen–Feldman sums in our DFT code, 6 runs (98 to 103 atoms): 681 to 767 s each on 16 vCPUs (AMD EPYC, Intel Xeon)."]}